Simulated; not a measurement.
{"title": "Dissociative adsorption, on bare amorphous InGaZnO₄: SiH₂Cl₂ dissociates at its bond to Cl", "sort": "dissociative adsorption", "process": "Steps of this sort occur in chemical vapour and atomic layer deposition. These molecules and this surface are one of many combinations that were calculated for comparison, and need not be a working process.", "equation": "SiH₂Cl₂ → SiH₂Cl* + Cl*", "notation": "A star marks what is bound to the surface.", "surface": "bare amorphous InGaZnO₄", "molecules": ["SiH₂Cl₂, dichlorosilane (DCS)"], "series": [{"series": "on several surfaces: SiH₂Cl₂ dissociates at its bond to Cl", "what_changes": "the surface", "here": "bare amorphous InGaZnO₄"}, {"series": "on bare amorphous InGaZnO₄: SiH₂L₂ dissociates at its bond to L", "what_changes": "the ligand L", "here": "Cl"}, {"series": "on bare amorphous InGaZnO₄: a precursor of Si dissociates at its bond to Cl", "what_changes": "the rest of the precursor", "here": "SiH₂Cl₂"}], "method": {"slab": "The slab was cut from a glass that the learned potential PET-MAD-S 1.6 quenched from the melt, and that r²SCAN+rVV10 relaxed to zero stress. Its lower part is held, and carries three split water molecules. That potential placed the water, and annealed the slab, and r²SCAN+rVV10 then chose among several forms. This is one patch of 1.2 nm² of one glass, whose sites differ from each other and from other patches'. For this record DFT relaxed all but the 49 held atoms of the slab's 93 (Ga₁₂In₁₂Zn₁₂H₆O₅₁), in a periodic cell of 10.83 by 10.76 Å at 88° (1.16 nm²) that is 30 Å high. Any DFT that went into making the slab beforehand, as for its lattice constants, was done in our DFT code, another plane-wave PAW code.", "dft": "Plane-wave PAW DFT in VASP 6.6.1, with a cutoff of 500 eV, the Γ point alone, Gaussian smearing of 0.01 eV and a dipole correction. Each gas is one molecule in a box, at the same cutoff. The PAW datasets are VASP's Cl_h, Ga_d, H_GW, In_d, O_GW_new, Si and Zn_GW, whose projectors are applied in real space on slabs. Structures were converged on r²SCAN+rVV10's own forces, to 0.03 eV/Å unless a doubt says otherwise, by our optimiser, in which a learned potential only chooses the next point. Each energy is then a single point from a fresh start, with its total moment held at a whole number. Where a closed shell on a slab had orbitals that polarise easily, or a narrow gap, a start with opposed moments was tried too, and a triplet if that won, if the gap was narrow or, in r²SCAN+rVV10, if one atom had filled and empty levels close together. A molecule with a small gap was tried at other total moments. Other methods began from r²SCAN+rVV10's moments, and on a slab kept an open shell's total. The lowest state is given, and that search can miss a lower one. The values in HSE06-D3(BJ), rev-vdW-DF2 and RPBE are such single points on r²SCAN+rVV10's structures, and not those methods' own minima or saddles. RPBE has no dispersion term, so can put a state that dispersion binds, as it does a large adsorbed molecule, far too high. Short launches in RPBE start each run, seed its spins, and print the charges of r²SCAN+rVV10's orbitals, which they then hold still. Their energies and forces, of which VASP can warn, aren't used.", "search": "Paths were searched with the potential PET-MAD (PET-MAD-S 1.6, learned from r²SCAN without spin), with D3(BJ) added. From 16 choices of reacting atoms it relaxed 205 poses with the bonds half made, tried to climb from 35 of them to saddles, and drove the bonds from 20 other starts, and found 16 paths, repeats included. The choices were of these sorts: with the molecule's Si brought to an O atom bonded to two Ga, and its Cl to a Zn atom bonded to three O; with the molecule's Si brought to an O atom bonded to one Ga and one In, and its Cl to an In atom bonded to four O, across the bond between those; with the molecule's Si brought to an O atom bonded to one Ga and one In, and its Cl to a Ga atom bonded to four O; with the molecule's Si brought to an O atom bonded to two Ga, and its Cl to a Ga atom bonded to four O, across the bond between those; with the molecule's Si brought to an O atom bonded to two Ga and one Zn, and its Cl to a Zn atom bonded to three O, across the bond between those; with the molecule's Si brought to an O atom bonded to three Zn, and its Cl to a Zn atom bonded to three O, across the bond between those; with the molecule's Si brought to an O atom bonded to one Ga and one In, and its Cl to a Ga atom bonded to four O, across the bond between those; with the molecule's Si brought to an O atom bonded to one Ga, one In and one Zn, and its Cl to a Zn atom bonded to three O, across the bond between those. A second learned potential made 185 further searches for saddles and relaxed 200 poses of the adsorbed gas. One of the lowest paths was then tried in DFT. A lower path, or another reaction altogether, may exist. Any barrier between the gas and the path's start wasn't searched for in DFT.", "zero_point_terms": "They are harmonic, from the vibrations of 11 atoms at and around the reacting bonds, with all the others held. Each is for r²SCAN+rVV10's own states, and needn't suit a method whose value is between others. DFT's are from central differences of 0.03 Å, which soften the turning of an X–H, so that a free H₂'s or HF's reads up to about 200i cm⁻¹. "}, "known_errors": ["This sort of step missed our check against measurements. Against 2 measured activation energies of water's and methanol's sticking on Si(001), with zero-point terms added, r²SCAN+rVV10 was off by 0.45 eV on average (123% of their mean size), and too low in each. On the same structures the error was 0.27 eV (74%) in HSE06-D3(BJ), 0.33 eV (92%) in rev-vdW-DF2, 0.15 eV (40%) in RPBE. An apparent activation energy of sticking is only a rough measure of the saddle's energy from the gas. No precursor was checked. These checks, and any counts of repeated searches, are from calculations in our DFT code, another code. On our DFT code's structures for 81 cases, VASP's barriers and energies differed from that code's by a mean 0.016 eV in r²SCAN+rVV10 (1.4% of their mean size), by 0.009 eV or less in HSE06-D3(BJ) and RPBE (under 1%), and by 0.031 eV in rev-vdW-DF2 (3%). In the 38 quickest of 64 cases that were repeated whole, r²SCAN+rVV10's values differed by a median 0.013 eV (1%). But three of those searches ended with another path or site, and had values up to fourfold, or 1.5 eV, apart.", "In 97 random steps of this kind, searched with one potential, a second search with twice the tries found a path more than 0.1 eV lower, or one with no barrier, in 16, where barriers averaged 0.9 eV. Three slower ones hadn't ended, and neither search can find a mechanism that wasn't among its routes.", "In our DFT code, a finer k-mesh moved barriers and reaction energies by under 0.01 eV on average (under 1%), and by 0.17 eV at most.", "Energies are electronic ones, extrapolated to no smearing, with no zero-point, thermal or entropy terms and no spin–orbit coupling. They hold for this slab and coverage, and the slab's size wasn't varied for this case."], "doubts": ["Some of these results are doubtful; see the notes after them."], "reacting_bonds": {"site_and_mechanism": "with the molecule's Si brought to an O atom bonded to two Ga, and its Cl to a Ga atom bonded to four O, across the bond between those", "bonds_to_form": ["Si94–O66", "Cl97–Ga81"], "bonds_to_break": ["Si94–Cl97"], "bonds_free_to_break_or_stay": ["O66–Ga81"]}, "outcome": "No barrier was found along this path. DFT followed it downhill to the reacted state. It starts 0.21 eV below the reactants apart, with the gas's nearest atom 3.3 Å from one of the surface's. The gas can also stay whole, as the adsorbed complex, and the barrier from that is unknown.", "values": [{"quantity": "barrier from the path's start to its end", "definition": "No saddle was found, in r²SCAN+rVV10. The other methods didn't test that.", "eV": {"r²SCAN+rVV10": 0.0}}, {"quantity": "adsorption energy", "definition": "The energy of the adsorbed complex less that of the reactants apart. It's negative where the gas binds. In that state O66–Si94 formed already, though none of the step's bonds has parted. Only places near the reacting sites were searched.", "eV": {"r²SCAN+rVV10": -1.19, "HSE06-D3(BJ)": -1.26, "rev-vdW-DF2": -1.0, "RPBE": -0.3}, "agreement": "The slab's 3 methods with dispersion agree on the sign, and span 0.26 eV, or 22% of r²SCAN+rVV10's value. RPBE, without dispersion, has the same sign as r²SCAN+rVV10.", "zero_point_term_to_add_eV": {"r²SCAN+rVV10": 0.04}}, {"quantity": "reaction energy", "definition": "The energy of the path's end less that of the reactants apart. It's negative where the step releases energy. The product is the minimum in which this path ends, and may not be the lowest.", "eV": {"r²SCAN+rVV10": -2.64, "HSE06-D3(BJ)": -2.79, "rev-vdW-DF2": -2.28, "RPBE": -1.27}, "agreement": "The slab's 3 methods with dispersion agree on the sign, and span 0.51 eV, or 19% of r²SCAN+rVV10's value. RPBE, without dispersion, has the same sign as r²SCAN+rVV10.", "zero_point_term_to_add_eV": {"r²SCAN+rVV10": 0.05}}, {"quantity": "reaction energy to the lowest product found", "definition": "The same equation's energy, to the lowest product of a separate search over sites and conformers, which a learned potential proposed and DFT relaxed. No path to that product was calculated. This case's series take this value. Its route or site, before it relaxed: with the molecule's Si brought to an O atom bonded to two Ga, and its Cl to a Ga atom bonded to four O, across the bond between those. In it O66 is bonded to Si94 and Ga83; Ga81 is bonded to O67, O79, O69 and Cl97; Si94 is bonded to H95, H96, O66 and Cl98; Cl97 is bonded to Ga81.", "eV": {"r²SCAN+rVV10": -2.94, "HSE06-D3(BJ)": -3.07, "rev-vdW-DF2": -2.56, "RPBE": -1.74}, "agreement": "The slab's 3 methods with dispersion agree on the sign, and span 0.51 eV, or 17% of r²SCAN+rVV10's value. RPBE, without dispersion, has the same sign as r²SCAN+rVV10."}], "notes": ["HSE06-D3(BJ)'s exact exchange is on VASP's coarser grid (PRECFOCK = Fast). "], "states": {"about": "All of these are r²SCAN+rVV10's, unless a key names another method. An atom's number is its place in the cell, and a bonded neighbour is any atom within about 1.3 times the sum of the covalent radii, which at a saddle can be a mere contact. Energies count from the surface before the step, with any arriving gas far away. Stiff vibrations are the harmonic ones above 1300 cm⁻¹, of the atoms around the reacting bonds alone. A slab's gap and edges are those of the whole thin slab at its k-points, surface states and underside included, so they aren't the material's own. Where a molecule has no bound empty level, its LUMO is a state of its box. The dipole is the whole cell's, and is positive where its positive end is on top. Bader's charges are from VASP's smooth valence density, in basins that critic2 found, and in tests lay up to 0.23 e from those of our DFT code (about 6% of Si's, and 10% of H's). ", "in_order": [{"state": "the surface before the step", "is": "a minimum", "lengths_Å": {"O66–Ga81": 1.82}, "bonded_neighbours_Å": {"O66": "Ga81 1.82, Ga83 1.83", "Ga81": "O66 1.82, O67 1.87, O79 1.90, O69 1.90"}, "bader_charges_e": {"O66": -1.18, "Ga81": 1.88}, "gap_eV": {"r²SCAN+rVV10": 1.92, "HSE06-D3(BJ)": 2.99}, "band_edges_from_the_vacuum_eV": {"r²SCAN+rVV10": {"highest_filled": -7.24, "lowest_empty": -5.32}, "HSE06-D3(BJ)": {"highest_filled": -8.03, "lowest_empty": -5.04}}, "dipole_e_Å": -1.21}, {"state": "the arriving gas", "is": "a molecule of SiH₂Cl₂", "lengths_Å": {"Si94–Cl97": 2.04}, "stiff_vibrations_per_cm": [2263, 2276], "bonded_neighbours_Å": {"Si94": "H95 1.47, H96 1.47, Cl97 2.04, Cl98 2.04", "Cl97": "Si94 2.04"}, "bader_charges_e": {"Si94": 2.75, "Cl97": -0.75}, "homo_lumo_gap_eV": {"r²SCAN+rVV10": 7.39, "HSE06-D3(BJ)": 8.03}}, {"state": "the adsorbed complex", "is": "a minimum off the path, the lowest that was found with the gas whole and none of the step's bonds parted, which may lie at another site", "energy_eV": -1.19, "lengths_Å": {"Si94–Cl97": 2.29, "Si94–O66": 1.84, "Cl97–Zn62": 2.34}, "stiff_vibrations_per_cm": [2178, 2230], "bonded_neighbours_Å": {"Zn62": "O74 1.89, O71 1.96, O80 2.04, Cl97 2.34", "O66": "Si94 1.84, Ga81 1.89, Ga83 1.90", "Si94": "H95 1.48, H96 1.48, O66 1.84, Cl98 2.13, Cl97 2.29", "Cl97": "Si94 2.29, Zn62 2.34"}, "bader_charges_e": {"Zn62": 1.27, "O66": -1.37, "Si94": 2.78, "Cl97": -0.69, "sum over the atoms from the gas": 0.11}, "gap_eV": {"r²SCAN+rVV10": 1.85, "HSE06-D3(BJ)": 2.75}, "dipole_e_Å": -1.6, "other_bonds_since_the_reactants": "Zn62–Cl97 formed"}, {"state": "the path's start", "is": "no minimum, but the point from which DFT's free relaxation began, as the potential's search placed it", "energy_eV": -0.21, "lengths_Å": {"Si94–O66": 3.68, "Cl97–Ga81": 4.0, "Si94–Cl97": 2.04, "O66–Ga81": 1.83}}, {"state": "the path's end", "is": "a minimum", "energy_eV": -2.64, "lengths_Å": {"Si94–O66": 1.6, "Cl97–Ga81": 2.14, "Si94–Cl97": 3.45, "O66–Ga81": 4.01}, "stiff_vibrations_per_cm": [2268, 2294], "bonded_neighbours_Å": {"O66": "Si94 1.60, Ga83 1.80", "Ga81": "O67 1.81, O79 1.87, O69 1.89, Cl97 2.14", "Si94": "H96 1.47, H95 1.47, O66 1.60, Cl98 2.13", "Cl97": "Ga81 2.14"}, "bader_charges_e": {"O66": -1.47, "Ga81": 1.84, "Si94": 2.84, "Cl97": -0.59, "sum over the atoms from the gas": 0.24}, "gap_eV": {"r²SCAN+rVV10": 1.88, "HSE06-D3(BJ)": 2.95}, "dipole_e_Å": -1.18, "other_bonds_since_the_reactants": "Zn60–Cl98 formed, and O49–Zn60 parted"}]}, "structures": {"about": "Positions in Å of the reacting groups and the atoms that hold them, with the vacuum along +z. The slab is periodic in its plane, so two bonded atoms may be printed a cell apart. The minima and saddles are r²SCAN+rVV10's.", "the path's start": "Zn60 3.90 8.48 14.36; O66 7.43 7.89 17.05; O67 8.35 7.82 14.59; O69 10.46 6.86 16.52; O79 8.86 4.96 15.87; Ga81 8.59 6.81 16.15; Ga83 7.04 8.88 15.56; Si94 8.36 7.65 20.60; H95 7.00 8.14 20.34; H96 9.40 8.42 19.91; Cl97 8.50 5.70 19.99; Cl98 8.71 7.75 22.61", "the path's end": "Zn60 3.86 8.05 14.51; O66 5.55 9.19 16.98; O67 7.88 7.82 15.08; O69 10.47 6.83 16.42; O79 8.93 4.90 15.76; Ga81 8.59 6.67 16.28; Ga83 6.59 9.13 15.51; Si94 4.62 8.18 17.80; H95 3.29 8.75 18.07; H96 5.21 7.64 19.03; Cl97 7.77 6.83 18.24; Cl98 4.32 6.48 16.56"}, "notes_on_the_results": {"doubts": ["Off the path, the search met a minimum at -1.72 eV in r²SCAN+rVV10, in which bonds have already changed (Si94–Cl97 parted). So there may be an easier way, and no value counts from it."]}, "run_times": ["search for the step's paths with the learned potential PET-MAD and D3(BJ) (98 atoms): 3,887 s on 16 vCPUs (AMD EPYC).", "first guesses at the step's saddles with the learned potential PET-MAD and D3(BJ) (98 atoms): 347 s on 16 vCPUs (AMD EPYC).", "searches for saddles and their ends with a learned potential, and not DFT, 3 runs (98 atoms): 33 to 156 s each on one shared H100.", "turning groups about their bonds, with no energies: 2 s on 4 vCPUs (AMD EPYC).", "relaxations with a learned potential, and not DFT, 2 runs (98 atoms): 27 to 57 s each on one shared H100.", "checks of the proposed structures with the learned potential PET-MAD and D3(BJ), 2 runs (98 atoms): 28 to 381 s each on 8 vCPUs (AMD EPYC).", "r²SCAN+rVV10 relaxation in VASP, with the learned potential PET-MAD choosing the steps, 8 runs (93 to 98 atoms): 1,020 to 3,975 s each on 32 vCPUs (AMD EPYC, Intel Xeon).", "r²SCAN+rVV10 single point in VASP, after a rough start in RPBE, 9 runs (93 to 98 atoms): 722 to 2,599 s each on 32 vCPUs (AMD EPYC, Intel Xeon).", "r²SCAN+rVV10 relaxation of a molecule in VASP, with the learned potential PET-MAD choosing the steps (5 atoms): 144 s on 8 vCPUs (AMD EPYC).", "r²SCAN+rVV10 single point of a molecule in VASP, after a rough start in RPBE (5 atoms): 125 s on 8 vCPUs (AMD EPYC).", "r²SCAN+rVV10 search for saddles and their ends in VASP, with the learned potential PET-MAD choosing the steps (98 atoms): 8,149 s on 32 vCPUs (AMD EPYC).", "search for the lowest product with the learned potential PET-MAD and D3(BJ) (98 atoms): 590 s on 16 vCPUs (AMD EPYC).", "rev-vdW-DF2 single point in VASP, after a rough start in RPBE, 4 runs (93 to 98 atoms): 1,664 to 1,939 s each on 16 vCPUs (AMD EPYC, Intel Xeon).", "RPBE single point in VASP, after a rough start in RPBE, 4 runs (93 to 98 atoms): 962 to 1,157 s each on 16 vCPUs (AMD EPYC, Intel Xeon).", "HSE06-D3(BJ) single point in VASP, after a rough start in RPBE, 4 runs (93 to 98 atoms): 1,011 to 1,355 s each on 32 vCPUs (AMD EPYC).", "rev-vdW-DF2 single point of a molecule in VASP, after a rough start in RPBE (5 atoms): 38 s on 8 vCPUs (AMD EPYC).", "RPBE single point of a molecule in VASP, after a rough start in RPBE (5 atoms): 23 s on 8 vCPUs (AMD EPYC).", "HSE06-D3(BJ) single point of a molecule in VASP, after a rough start in RPBE (5 atoms): 33 s on 8 vCPUs (AMD EPYC).", "r²SCAN+rVV10 force constants by finite differences in VASP, 3 runs (93 to 98 atoms): 6,572 to 11,909 s each on 32 vCPUs (AMD EPYC, Intel Xeon).", "r²SCAN+rVV10 force constants by finite differences in VASP (5 atoms): 984 s on 8 vCPUs (Intel Xeon)."]}